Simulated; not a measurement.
{"property": "adsorption energy", "adsorbate": "AlH3(NMe3)", "adsorbate_name": "trihydrido(trimethylamine)aluminium", "adsorbate_formula": "C3H12AlN", "surface": "bare Ru(0001)", "series": ["Adsorption of compounds of Al on bare Ru(0001), changing the ligands", "Adsorption of AlH3(NMe3) on the close-packed faces of bare metals, changing the metal", "Adsorption of AlH3(NMe3) on the metals, nitrides and oxides that meet in selective deposition, changing the surface", "Adsorption of AlH3(NMe3) on Ru(0001), changing how the surface is ended"], "definition": "The energy of the slab with one adsorbate, less those of the relaxed clean slab and the free adsorbate, so that a negative one means binding. It has no zero-point, thermal or spin–orbit term.", "method": "Plane-wave PAW DFT, with a dipole correction and Gaussian smearing of 0.2 eV, extrapolated to none. r²SCAN+rVV10 relaxed the slabs at a cutoff of 570 eV with a shifted 2×2 mesh, and their energies are single points with a shifted 3×3 mesh. rev-vdW-DF2 and vdW-DF2 each relaxed the lowest structure and its references again, with no search of its own (so a looser form may be lower in it) and with the slab scaled to its own lattice, at 510 eV (570 for vdW-DF2). The free adsorbate is in a box, at Γ with 0.01 eV of smearing, relaxed from a conformer that the learned potential OrbMol chose. The DFT code's cutoffs are the middle of a smooth edge, and its single points have its search for lower electronic states. The slab's runs have no spin.", "slab": "The slab was cut from the bulk crystal, with 4 atomic layers. The lowest 2 are held at the bulk's places. Its cell has 64 Ru, and one adsorbate on one side, which is 0.99 per nm².", "search": "The learned potential PET-MAD with D3 and another learned potential proposed poses from 240 starts and 48 further moves. DFT took a few steps in 5 trials, and went on to relax 2. The search was for the whole molecule, and didn't look for its reactions, whose products may lie much lower. Starts were put in contact, so a barrier may lie between the gas and a structure here.", "known_errors": "Against 16 measured energies of NH₃ and small organic molecules on Cu, Ag, Au and Pt, r²SCAN+rVV10 failed our check. It missed them by 0.22 eV on average (31% of their mean), always binding too strongly, and changes between like cases by 0.22 eV (42%). The other methods' errors in the energies were 11% in rev-vdW-DF2, 34% in vdW-DF2 and 55% in RPBE (4 cases). None of those adsorbates had Al. Against the RPA on its own structures, on Cu, Ru, Mo and TiN, r²SCAN+rVV10 bound molecules more strongly by 0.42 eV on average (44%, in 38 cases), and atoms and radicals by 0.45 eV (12%, in 17). rev-vdW-DF2 did so by 21% and 13%. In 70 random cases, two searches that were at least as thorough as this one differed by over 0.05 eV in five (by up to 1.2 eV, or about 50%), and in a sixth only one of them found a minimum with the molecule whole. So a lower structure is missed in a few per cent or more. In 25 cases, 1.3 to 2 times the area moved the energy by 0.02 eV on average (1%), and 0.19 at most. On ten metallic faces two more held layers moved CO's and O's energies by 0.06 eV on average (2%), and by 0.13 at most.", "adsorption_energy_eV": {"r²SCAN+rVV10": -4.7, "rev-vdW-DF2": -4.17, "vdW-DF2": -2.8}, "agreement": "The 3 functionals agree on the sign. They span 1.90 eV, or 40% of r²SCAN+rVV10's value.", "log10_of_the_desorption_rate_per_s": {"about": "Only an estimate, which takes the binding energy for the barrier. Its prefactor of 1e16 per second is assumed, and could be off by two or three powers of ten. Each 0.1 eV of error in the energy is about another, and r²SCAN+rVV10 mostly binds too strongly, so the true rate is probably higher, and may lie outside the range. A reaction may come first.", "150 °C": {"r²SCAN+rVV10": -40, "range_over_the_functionals": [-40, -17]}, "300 °C": {"r²SCAN+rVV10": -25, "range_over_the_functionals": [-25, -9]}}, "in_r²SCAN+rVV10": {"geometry": {"about": "A bond here is a distance within 0.4 Å of the sum of two covalent radii, or 0.3 Å with H.", "binding": "Its Al is bonded to 3 Ru of the surface; 3 of its H are each bonded to 1 Ru of the surface.", "bonds_to_the_surface": {"adsorbate Al (which had bonds to 3 H and 1 N) to surface Ru": {"ang": [2.42, 2.42, 2.42], "bond_index_ICOBI": [0.39, 0.39, 0.38]}, "adsorbate H (which had bonds to 1 Al) to surface Ru": {"ang": [1.69, 1.69, 1.69], "bond_index_ICOBI": [0.37, 0.37, 0.37]}}, "height_of_its_lowest_Al_over_the_outermost_Ru_ang": 1.82, "its_most_changed_bonds_free_and_adsorbed_ang": {"Al–H": [[1.602, 1.865], [1.601, 1.863], [1.603, 1.863]], "Al–N": [[2.04, 1.979]]}, "largest_move_in_the_slab_but_for_H_ang": {"Ru": 0.13}, "shortest_distance_to_its_periodic_images_ang": 6.59}, "parts_of_the_energy_eV": {"straining_the_slab": 0.31, "straining_the_adsorbate": 1.12, "joining_the_two_in_those_shapes": -6.13}, "rVV10's_term_within_the_whole_eV": -0.56, "bader_charges_e": {"net_on_the_adsorbate's_atoms": 0.85, "at_its_closest_bonds_before_and_after": {"adsorbate Al (which had bonds to 3 H and 1 N)": [2.32, 2.28], "adsorbate H (which had bonds to 1 Al)": [-0.78, -0.48], "surface Ru": [-0.06, -0.25]}}, "dipole_of_the_free_adsorbate_debye": 5.29, "work_function_clean_and_covered_eV": [5.15, 2.74], "d_band_centre_of_the_clean_site_from_the_fermi_level_eV": {"Ru": -1.59}, "other_relaxed_structures": [{"binding": "Its Al is bonded to 3 Ru of the surface; 3 of its H are each bonded to 1 Ru of the surface.", "closest_bonds": ["adsorbate Al (which had bonds to 3 H and 1 N) to surface Ru, 2.43 Å", "adsorbate Al (which had bonds to 3 H and 1 N) to surface Ru, 2.43 Å"], "energy_from_the_same_zero_eV": -4.58}], "structure": {"about": "In Å, from the slab's nearest atom, with z along the outward normal.", "cell_ang": [[10.788, 0.0, 0.0], [-5.394, 9.343, 0.0], [0.0, 0.0, 27.0]], "adsorbate": ["Al -1.43 0.83 1.77", "H 0.18 -0.10 1.68", "H -1.43 2.69 1.69", "H -3.04 -0.10 1.69", "C -2.62 1.52 4.25", "N -1.41 0.82 3.75", "C -0.19 1.52 4.22", "C -1.41 -0.59 4.22", "H -2.63 2.54 3.87", "H -3.51 1.00 3.88", "H -2.62 1.52 5.34", "H -0.20 2.54 3.84", "H -0.17 1.52 5.31", "H 0.69 1.00 3.84", "H -1.40 -0.61 5.32", "H -2.29 -1.10 3.85", "H -0.52 -1.09 3.84"], "nearest_atoms_of_the_slab": ["Ru 0.00 0.00 0.00", "Ru -1.43 2.49 0.01", "Ru -2.87 -0.01 0.01", "Ru 1.27 -2.31 -0.07", "Ru 2.63 0.05 -0.07", "Ru -0.07 4.74 -0.06", "Ru -2.80 4.74 -0.06", "Ru -4.14 -2.31 -0.06", "Ru -5.50 0.05 -0.06", "Ru -1.44 -2.33 -0.06", "Ru 1.30 2.41 -0.06", "Ru -4.16 2.40 -0.06", "Ru -1.43 0.83 -2.12"]}}, "as_the_other_functionals_relaxed_it": {"rev-vdW-DF2": {"lattice_longer_by_percent": 0.5, "bond_from_its_Al_to_Ru_ang": 2.44}, "vdW-DF2": {"lattice_longer_by_percent": 3.6, "bond_from_its_Al_to_Ru_ang": 2.5}}, "orbital_levels_from_the_vacuum_eV": {"about": "An empty level within 1.2 eV of the vacuum is left out.", "r²SCAN+rVV10": {"free_adsorbate": {"highest_filled": -6.37}}}, "runs_below": "They are those on the slab with its adsorbate, and any that ran out of memory. The references' had like inputs, and are left out with their warnings. The first steps were stopped after six on purpose, which the DFT code can call a failure.", "run_times": ["relaxations with a learned potential, and not DFT (81 atoms): 24 s on one shared H100.", "search for poses with the learned potential PET-MAD-S 1.6.0 and D3 (81 atoms): 1,248 s on 16 vCPUs (AMD EPYC).", "r²SCAN+rVV10 first steps from several poses in the DFT code, 2 runs (81 atoms): 351 to 1,018 s each on 8 vCPUs (AMD EPYC).", "r²SCAN+rVV10 relaxation (81 atoms): 105 s on 8 vCPUs (AMD EPYC).", "r²SCAN+rVV10 single point, 2 runs (81 atoms): 412 to 765 s each on 8 vCPUs (AMD EPYC).", "rev-vdW-DF2 relaxation (81 atoms): 257 s on 8 vCPUs (AMD EPYC).", "rev-vdW-DF2 single point (81 atoms): 154 s on 8 vCPUs (AMD EPYC).", "vdW-DF2 relaxation (81 atoms): 530 s on 8 vCPUs (AMD EPYC).", "vdW-DF2 single point (81 atoms): 122 s on 8 vCPUs (AMD EPYC)."]}